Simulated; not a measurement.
{"formula": "MgB", "space_group": "R-3m", "property": "surface energy and work function", "of": {"face": "(1 0 -1 1)", "terminations": ["Mg, with Mg at 0.50 Å beneath it as cut", "B, with B at 0.89 Å beneath it as cut"]}, "method": {"name": "r²SCAN on a slab", "program": "dft", "known_error": "In our r²SCAN tests, work functions were 0.2 eV too low on average and up to 0.7 (37 faces of 16 crystals), and five elements' mean surface energies within 21% of measurement; compounds' are untested."}, "notes": ["The surface stress is rough: in our test on one face of a metal, it went from 0.8 to 1.9 N/m with the mesh and the thickness.", "Layers, chains or molecules can stay where the learned potential left them, with forces under the limit, so the outer atoms' moves are unsure.", "The cut breaks 31.8 Mg–B (2.45 Å), 21.2 Mg–Mg (3.12 Å) and 5.3 B–B (1.80 Å) bonds per nm², for the two new faces together.", "The slab's two sides differ, so its energy and stress are their means, and any pair of numbers is in the order of the terminations.", "The slab is bare and stoichiometric. A learned potential (PET-OMat) chose its cut and starting positions, from which r²SCAN relaxed it, with its middle held. A reconstruction may have been missed, and no other thickness was tried."], "values": {"mean_surface_energy_J_per_m2": 1.52, "work_function_eV": [3.33, 4.2], "mean_tensile_surface_stress_averaged_over_directions_N_per_m": 0.8, "outer_atoms_move_out_from_slab_middle_A": [{"Mg": 0.0}, {"B": -0.36}]}, "structure": {"cell": {"a": 3.122, "c": 17.937}, "sites": [["Mg", "6c", 0, 0, 0.0925], ["B", "6c", 0, 0, 0.3331]], "relaxed_in": "r²SCAN", "starting_structure": "a calculated one from the Alexandria database", "slab": {"atoms": 24, "thickness_A": 16.0, "surface_cell": {"a": 3.12, "b": 6.24, "gamma": 104.5}}}, "ground_state": {"method": "r²SCAN", "program": "dft", "energy_above_hull_meV_per_atom": 11, "magnetic_order": "none"}, "notes_on_the_results": {"notes": ["Another cut of this face gives 1.6 J/m², as the mean of its two sides.", "Another cut of this face gives 1.57 J/m²."]}, "run_times": {"this_property": ["The learned potential PET-OMat, first guess at the structure, which DFT may not use (4 atoms): 9 s on 4 vCPUs (AMD EPYC).", "The learned potential PET-OMat, screening and relaxations of candidate slabs, 3 runs (at most 112 atoms): from 39 s (1 face) to 73 s (12 faces) on 16 vCPUs (AMD EPYC), summing to 2.6 min.", "r²SCAN relaxation in a fixed cell (12 atoms, 144 k-points, cell with vacuum, 4 steps): 8 s on 16 vCPUs (Intel Xeon).", "r²SCAN single point, 2 runs: 18 s (12 atoms, 324 k-points, cell with vacuum) and 33 s (4 atoms, 3,564 k-points) on 4 vCPUs (Intel Xeon).", "r²SCAN relaxation in a fixed cell, 4 runs (cell with vacuum): from 22 s (24 atoms, 72 k-points, 5 steps) to 52 s (48 atoms, 36 k-points, 6 steps) on 16 vCPUs (AMD EPYC), summing to 2.3 min.", "r²SCAN single point, 5 runs: from 19 s (8 atoms, 2,250 k-points) to 57 s (48 atoms, 90 k-points, cell with vacuum) on 16 vCPUs (AMD EPYC), summing to 2.7 min.", "r²SCAN single point, 2 runs (4 atoms): 40 s (4,050 k-points) and 42 s (4,212 k-points) on 4 vCPUs (AMD EPYC).", "Together these used 2.2 vCPU-hours.", "These runs were for 5 cuts of its faces together."]}}